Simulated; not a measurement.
{"formula": "PbHgTc2O8", "space_group": "R-3m", "property": "band gap", "method": {"name": "HSE06, without phonons or spin–orbit coupling, but for the values that name the coupling", "program": "dft", "known_error": "In our tests on 56 compounds of Tl, Pb or Bi, HSE06 without spin–orbit coupling missed the measured gap by 0.5 eV on average, and was usually too wide."}, "notes": ["The change that spin–orbit coupling makes to the gap is from HSE06 made self-consistent with it.", "In our tests on 16 gaps under 4 eV, HSE06 with the coupling was 0.2 eV narrower than measured on average, and it can be 1 eV narrower in an ionic crystal."], "caution": "The crystal's structure or ground state is in some doubt; see the notes after the results.", "values": {"band_gap_eV": 1.35, "gap_type": "direct", "valence_top_at": "Γ", "conduction_bottom_at": "Γ", "least_direct_gap_eV": 1.35, "band_gap_with_spin_orbit_eV": 1.12, "least_direct_gap_with_spin_orbit_eV": 1.12}, "structure": {"cell": {"a": 6.134, "c": 21.549}, "sites": [["Pb", "3a", 0, 0, 0], ["Hg", "3b", 0, 0, 0.5], ["Tc", "6c", 0, 0, 0.2781], ["O", "6c", 0, 0, 0.357], ["O", "18h", 0.1549, 0.8451, 0.7458]], "relaxed_in": "r²SCAN", "starting_structure": "a calculated one from the Alexandria database"}, "ground_state": {"method": "r²SCAN", "program": "dft", "energy_above_hull_meV_per_atom": 83, "band_gap_eV": 0.99, "band_gap_with_spin_orbit_eV": 0.79, "magnetic_order": "none"}, "notes_on_the_results": {"notes": ["The coupling changes the ground state's gap by at most a third, and on average narrows its direct gaps by under a third of the least one, so the bands are taken not to be inverted by it.", "The remaining notes are on the crystal's structure and ground state.", "The crystal's relaxation began in space group C2/m with 12 atoms in the primitive cell, and ended within 0.03 Å of the higher symmetry of space group R-3m.", "Started from a learned potential's guess instead, DFT relaxes the crystal into another form, with space group C2/m and 22.47 Å³ per atom, which is 28 meV per atom lower, and which the energy above the hull doesn't count."]}, "run_times": {"this_property": ["HSE06 single point with band energies, 3 runs (12 atoms): from 22 s (45 k-points, bands at 5 k-points) to 43 s (75 k-points, bands at 5 k-points) on 16 vCPUs (Intel Xeon), summing to 93 s.", "HSE06 single point, 3 runs (12 atoms): from 13 s (36 k-points) to 31 s (75 k-points) on 16 vCPUs (Intel Xeon), summing to 57 s.", "HSE06+SOC single point (12 atoms, 45 k-points): 2.1 min on 16 vCPUs (Intel Xeon).", "Together these used 73 vCPU-minutes."]}}